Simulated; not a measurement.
{"material": "amorphous SiO₂/largely crystalline HfO₂ with an oxide layer of 50% Ce and 50% Ge", "family": "dipole layers between amorphous silica and largely crystalline hafnia", "design": {"dopant": "Ge", "codopant": "Ce", "share": 50}, "added_cations_1e14_per_cm2": {"Ce": 3.63, "Ge": 3.63}, "method": "Learned potentials made this structure. NEP89 quenched the two films, and PET-MAD relaxed them, and then, with every mass set to 25 u, melted the middle of the stack at 5000 K, held it at 3200 K for 4.5 ps, cooled it to 1400 K in 9 ps and then to 100 K, and relaxed it. r²SCAN at 500 eV (PAW, Γ point, dipole correction) then relaxed it for up to 12 steps, towards 0.12 eV/Å. Atoms tagged 0 stayed where the potentials put them, and those tagged 2 moved as one body. The undoped stacks' and crystalline oxides' values were calculated beforehand in the DFT code, with the same PAW files. A threshold shift is the vacuum step of a blank, which is the same stack with a layer of HfO₂, less this stack's.", "check_against_measurements": "This method missed its check: for six elements, differences between mean shifts were 0.32 V off, where 0.25 was allowed and predicting no change gives 0.44. That supports a large change's direction, and not its size. The other quantities are unchecked. No measured shift was compared for Ce. No measured shift was compared for Ge.", "limits": "There is no silicon channel, gate metal or fixed charge, and the layer was put at the interface by hand. The potentials have no explicit long-range electrostatics. PET-MAD's energies favour large dipoles more than r²SCAN's do, so it probably exaggerates differences between layers. The slab's free faces can set its gap. The melt's height is fixed by an assumed volume for each oxide, which the added thickness mostly repeats.", "note": "This is one small glass. Its step scatters from glass to glass by 0.6 to 1.2 V, depending on the layer, so only the mean of many is a prediction. A state's shares are as the DFT code divides it among the atoms, and another division would give other shares.", "zero_of_the_shifts": "The blank only adds HfO₂ to HfO₂, which should shift nothing, yet its vacuum step lies 0.26 ± 0.05 V from that of the stack with no layer, for an unknown cause. So the zero of these shifts is unsure by about that much, and those from the blank were mostly more negative than the measured ones.", "threshold_shift_of_all_cells_V": {"mean": -0.392, "standard_error": 0.061, "cells": 122, "mean_from_the_stack_with_no_layer": -0.126}, "r2SCAN": {"vacuum_step_hafnia_less_silica_eV": -0.199, "slab_gap_eV": 0.572, "highest_filled_state_shares": {"Si": 0.0, "O": 0.94, "Hf": 0.05, "Ge": 0.0, "Ce": 0.0}, "lowest_empty_state_shares": {"Si": 0.0, "O": 0.03, "Hf": 0.0, "Ge": 0.0, "Ce": 0.96}, "threshold_shift_V": -1.427, "largest_force_left_eV_per_angstrom": 0.11, "dopants": {"Ce": {"effective_coordination_number": 4.65, "oxygen_bond_angstrom": 2.222, "share_of_its_oxygens_on_Si": 0.78, "share_of_its_oxygens_on_Hf": 0.11}, "Ge": {"effective_coordination_number": 4.19, "oxygen_bond_angstrom": 1.785, "share_of_its_oxygens_on_Si": 0.27, "share_of_its_oxygens_on_Hf": 0.6}}, "Si_O_Si_bridges": 39, "oxygens_on_one_Si": 18, "O_O_bonds": 0}, "structure_from_the_learned_potentials": {"cell_angstrom": [10.5, 10.5, 29.0], "elements": "Si Si O O Si O O Si O Si Si Si O O O O Si Si O O O O Si O O O O O Si O Si O O O O O Si O Si O Si O O O O O O O O O Si O Si Si Si Si O Si O O O O O Si Si O O O O O O Si O O O O O O Hf O O O O O Hf O O Hf O Hf O O Hf O O O Hf Hf O Hf Hf O O Hf O O O O Hf Hf O Hf Hf Hf O O O O Hf O O O O O O O Hf O Hf Hf O O Hf O O O O Hf Hf Hf O Hf O O O O Ge O O O Ce O O Ge O Ce O O O O O Ce O O Ce Ge Ge O", "tags": "100111101110010111010010101001011010100111000111111010001110000100111010112212212112222221111121121222211212222121211112221111112122212121211122111111111111111111111111", "positions_angstrom": [[7.212, 6.277, 12.948], [10.06, 7.42, 6.136], [2.42, 7.739, 7.275], [0.468, 1.955, 13.61], [1.1, 0.478, 13.806], [0.526, 3.56, 9.132], [6.04, 6.044, 9.414], [6.4, 3.985, 6.683], [5.892, 10.45, 10.594], [4.02, 3.91, 16.473], [8.303, 2.776, 11.162], [7.18, 6.887, 5.83], [9.618, 8.591, 7.188], [9.681, 6.474, 15.106], [2.889, 2.609, 8.199], [0.698, 9.721, 9.956], [0.604, 4.034, 10.66], [7.341, 5.091, 9.317], [6.654, 5.325, 5.74], [0.3, 5.609, 10.807], [2.307, 5.9, 5.479], [6.117, 7.909, 5.099], [3.583, 4.289, 11.294], [0.992, 3.598, 6.673], [4.222, 4.137, 9.808], [8.722, 7.001, 5.27], [9.763, 7.989, 11.275], [6.251, 1.048, 8.247], [8.091, 9.01, 7.553], [4.362, 3.169, 12.194], [3.432, 8.661, 8.125], [2.626, 0.874, 10.404], [7.933, 3.86, 14.99], [0.709, 1.144, 8.12], [9.887, 3.201, 11.352], [4.889, 4.062, 7.252], [9.441, 6.417, 11.103], [2.571, 5.163, 7.953], [4.986, 8.916, 5.724], [6.147, 5.113, 12.75], [1.702, 0.267, 9.202], [8.124, 1.431, 10.234], [0.806, 8.001, 5.232], [0.138, 6.085, 6.897], [6.625, 2.439, 6.102], [7.017, 6.741, 14.487], [0.402, 9.952, 12.694], [8.728, 5.782, 12.459], [2.046, 3.751, 11.279], [8.509, 6.193, 9.76], [3.282, 7.511, 11.207], [2.778, 10.134, 8.118], [0.545, 8.981, 11.414], [1.266, 2.675, 8.008], [3.678, 4.028, 8.319], [6.469, 0.862, 6.622], [3.618, 7.888, 9.557], [6.375, 7.94, 15.357], [7.457, 3.91, 10.398], [7.447, 4.266, 7.882], [7.717, 10.283, 6.566], [4.834, 8.659, 7.331], [3.55, 8.438, 5.038], [7.007, 0.482, 9.572], [1.484, 5.181, 6.727], [7.299, 7.582, 7.316], [1.788, 7.239, 16.044], [7.739, 9.53, 9.066], [7.88, 2.69, 12.689], [5.354, 0.035, 5.697], [4.443, 8.449, 11.804], [2.321, 7.546, 5.66], [8.746, 0.814, 15.448], [3.532, 5.931, 11.509], [3.591, 4.314, 23.911], [6.036, 7.808, 23.959], [0.92, 5.069, 13.74], [6.356, 6.056, 22.147], [7.472, 0.808, 22.427], [10.205, 4.367, 19.568], [3.635, 6.053, 21.95], [0.613, 4.446, 16.277], [4.664, 6.46, 18.076], [8.889, 9.556, 21.95], [7.473, 4.307, 22.433], [8.843, 7.808, 23.908], [3.59, 0.809, 23.902], [2.224, 7.805, 22.428], [6.031, 0.804, 23.952], [1.109, 4.027, 18.124], [4.082, 3.061, 15.119], [7.868, 2.579, 18.329], [9.542, 9.833, 19.952], [6.223, 0.8, 16.565], [8.837, 0.81, 23.903], [3.015, 8.468, 17.87], [0.962, 7.899, 18.215], [10.137, 6.056, 23.536], [7.667, 7.8, 20.247], [2.224, 4.307, 22.433], [4.889, 9.554, 23.53], [6.354, 2.558, 22.144], [1.109, 9.557, 22.149], [6.466, 4.024, 18.709], [0.12, 2.197, 17.97], [6.035, 4.303, 23.962], [4.878, 4.464, 19.899], [8.883, 2.561, 21.95], [4.886, 6.055, 23.538], [2.221, 0.808, 22.431], [3.634, 2.564, 21.952], [8.97, 6.078, 19.78], [7.476, 7.806, 22.432], [3.688, 2.652, 19.828], [1.105, 6.056, 22.141], [7.781, 0.785, 20.34], [4.852, 7.649, 20.247], [4.826, 7.834, 15.748], [9.251, 2.527, 19.838], [8.841, 4.314, 23.908], [3.637, 9.554, 21.946], [1.104, 2.557, 22.141], [10.391, 1.006, 20.429], [2.358, 4.187, 20.256], [3.097, 3.313, 17.777], [7.803, 4.233, 20.371], [10.209, 0.35, 16.894], [5.439, 2.119, 19.121], [10.136, 9.556, 23.538], [3.503, 6.028, 19.807], [0.786, 7.804, 23.958], [0.78, 0.808, 23.96], [4.886, 2.557, 23.537], [3.416, 5.37, 16.027], [0.784, 4.304, 23.958], [3.008, 0.754, 20.105], [3.593, 7.807, 23.901], [3.662, 9.332, 19.732], [10.135, 2.557, 23.535], [6.246, 7.658, 18.842], [0.693, 9.882, 18.553], [6.784, 0.758, 18.445], [6.36, 9.555, 22.139], [8.883, 6.058, 21.95], [10.21, 7.812, 19.871], [6.022, 1.192, 13.811], [3.551, 7.035, 16.734], [1.825, 8.0, 11.612], [8.595, 10.284, 18.181], [0.969, 0.125, 15.371], [4.14, 0.816, 12.019], [9.789, 6.426, 17.845], [7.323, 7.799, 16.752], [7.052, 0.464, 15.087], [1.954, 5.978, 18.438], [9.701, 3.564, 14.044], [2.698, 0.449, 13.377], [5.546, 9.62, 18.811], [2.341, 7.855, 20.286], [10.078, 8.694, 16.713], [6.817, 9.285, 14.625], [6.074, 8.015, 10.254], [5.577, 4.052, 16.915], [7.039, 7.563, 11.975], [5.982, 3.401, 14.065], [9.06, 7.305, 16.5], [0.92, 5.879, 15.256], [7.316, 5.89, 18.56]]}, "structure_after_r2SCAN": {"cell_angstrom": [10.5, 10.5, 29.0], "elements": "Si Si O O Si O O Si O Si Si Si O O O O Si Si O O O O Si O O O O O Si O Si O O O O O Si O Si O Si O O O O O O O O O Si O Si Si Si Si O Si O O O O O Si Si O O O O O O Si O O O O O O Hf O O O O O Hf O O Hf O Hf O O Hf O O O Hf Hf O Hf Hf O O Hf O O O O Hf Hf O Hf Hf Hf O O O O Hf O O O O O O O Hf O Hf Hf O O Hf O O O O Hf Hf Hf O Hf O O O O Ge O O O Ce O O Ge O Ce O O O O O Ce O O Ce Ge Ge O", "tags": "100111101110010111010010101001011010100111000111111010001110000100111010112212212112222221111121121222211212222121211112221111112122212121211122111111111111111111111111", "positions_angstrom": [[7.097, 6.122, 12.842], [10.06, 7.42, 6.136], [2.42, 7.739, 7.275], [0.372, 1.836, 13.541], [0.979, 0.354, 13.729], [0.492, 3.54, 9.12], [5.998, 6.013, 9.395], [6.4, 3.985, 6.683], [5.811, 10.37, 10.541], [3.652, 3.722, 16.208], [8.23, 2.735, 11.162], [7.18, 6.887, 5.83], [9.618, 8.591, 7.188], [9.435, 6.322, 14.887], [2.889, 2.609, 8.199], [0.656, 9.658, 9.882], [0.544, 3.985, 10.659], [7.299, 5.052, 9.315], [6.654, 5.325, 5.74], [0.253, 5.563, 10.772], [2.307, 5.9, 5.479], [6.117, 7.909, 5.099], [3.522, 4.225, 11.273], [0.992, 3.598, 6.673], [4.216, 4.118, 9.807], [8.722, 7.001, 5.27], [9.695, 7.922, 11.203], [6.251, 1.048, 8.247], [8.091, 9.01, 7.553], [4.275, 3.072, 12.145], [3.432, 8.661, 8.125], [2.563, 0.829, 10.409], [7.709, 3.734, 15.004], [0.709, 1.144, 8.12], [9.812, 3.158, 11.325], [4.889, 4.062, 7.252], [9.383, 6.348, 11.06], [2.571, 5.163, 7.953], [4.986, 8.916, 5.724], [6.043, 4.961, 12.614], [1.669, 0.239, 9.19], [8.058, 1.369, 10.267], [0.806, 8.001, 5.232], [0.138, 6.085, 6.897], [6.625, 2.439, 6.102], [6.808, 6.562, 14.378], [0.27, 9.866, 12.603], [8.622, 5.677, 12.364], [1.993, 3.681, 11.241], [8.474, 6.137, 9.706], [3.23, 7.445, 11.187], [2.778, 10.134, 8.118], [0.476, 8.911, 11.331], [1.266, 2.675, 8.008], [3.678, 4.028, 8.319], [6.469, 0.862, 6.622], [3.608, 7.872, 9.548], [6.102, 7.788, 15.164], [7.383, 3.852, 10.375], [7.447, 4.266, 7.882], [7.717, 10.283, 6.566], [4.834, 8.659, 7.331], [3.55, 8.438, 5.038], [6.957, 0.437, 9.574], [1.484, 5.181, 6.727], [7.299, 7.582, 7.316], [1.512, 7.116, 15.793], [7.713, 9.507, 9.063], [7.789, 2.615, 12.679], [5.354, 0.035, 5.697], [4.415, 8.336, 11.806], [2.321, 7.546, 5.66], [8.517, 0.631, 15.182], [3.436, 5.866, 11.489], [3.194, 4.122, 23.642], [5.639, 7.616, 23.69], [0.695, 4.914, 13.544], [5.959, 5.864, 21.877], [7.076, 0.616, 22.157], [9.833, 4.194, 19.345], [3.238, 5.861, 21.681], [0.328, 4.3, 16.061], [4.328, 6.248, 17.816], [8.493, 9.364, 21.68], [7.077, 4.115, 22.163], [8.447, 7.616, 23.638], [3.193, 0.617, 23.632], [1.828, 7.613, 22.159], [5.634, 0.612, 23.682], [0.767, 3.864, 17.94], [3.778, 2.851, 14.868], [7.503, 2.408, 18.06], [9.168, 9.641, 19.716], [5.955, 0.655, 16.262], [8.441, 0.618, 23.634], [2.709, 8.285, 17.631], [0.64, 7.709, 18.026], [9.741, 5.864, 23.266], [7.299, 7.628, 19.979], [1.828, 4.115, 22.164], [4.492, 9.362, 23.261], [5.958, 2.366, 21.875], [0.713, 9.365, 21.879], [6.106, 3.855, 18.447], [-0.223, 2.046, 17.73], [5.638, 4.111, 23.693], [4.517, 4.278, 19.644], [8.486, 2.369, 21.681], [4.49, 5.862, 23.269], [1.824, 0.616, 22.162], [3.237, 2.372, 21.683], [8.596, 5.897, 19.526], [7.079, 7.614, 22.163], [3.346, 2.462, 19.568], [0.709, 5.863, 21.872], [7.395, 0.594, 20.065], [4.485, 7.471, 19.986], [4.545, 7.65, 15.512], [8.87, 2.349, 19.582], [8.445, 4.122, 23.639], [3.241, 9.362, 21.677], [0.708, 2.364, 21.872], [10.0, 0.822, 20.17], [1.98, 3.985, 19.953], [2.753, 3.137, 17.508], [7.416, 4.043, 20.093], [9.938, 0.164, 16.726], [5.084, 1.947, 18.819], [9.74, 9.363, 23.268], [3.16, 5.85, 19.551], [0.389, 7.612, 23.689], [0.384, 0.616, 23.691], [4.49, 2.364, 23.268], [3.084, 5.195, 15.75], [0.388, 4.112, 23.689], [2.66, 0.58, 19.832], [3.197, 7.615, 23.631], [3.305, 9.166, 19.465], [9.739, 2.365, 23.266], [5.883, 7.487, 18.59], [0.383, 9.696, 18.36], [6.436, 0.578, 18.18], [5.964, 9.363, 21.869], [8.487, 5.866, 21.681], [9.839, 7.62, 19.633], [5.837, 1.067, 13.553], [3.237, 6.866, 16.488], [1.776, 7.962, 11.552], [8.271, 10.13, 17.926], [0.785, -0.028, 15.274], [4.072, 0.788, 12.066], [9.457, 6.233, 17.609], [7.038, 7.708, 16.562], [6.835, 0.278, 14.829], [1.63, 5.806, 18.165], [9.548, 3.392, 14.039], [2.578, 0.274, 13.33], [5.188, 9.453, 18.541], [1.965, 7.675, 20.004], [9.781, 8.523, 16.49], [6.527, 9.11, 14.37], [6.018, 7.983, 10.242], [5.234, 3.884, 16.609], [6.967, 7.455, 11.917], [5.831, 3.343, 14.114], [8.763, 7.14, 16.267], [0.675, 5.741, 15.05], [6.956, 5.721, 18.292]]}, "run_times": ["melt and quench of 2 cells with the learned potential PET-MAD, 64 runs (168 atoms): 2,917 to 5,629 s each on 4 vCPUs (AMD EPYC, Intel Xeon).", "r²SCAN relaxation, 128 runs (168 atoms): 474 to 12,619 s each on 16 vCPUs (AMD EPYC, Intel Xeon).", "HSE06 single point, 4 runs (168 atoms): 518 to 1,249 s each on 16 vCPUs (AMD EPYC, Intel Xeon)."]}